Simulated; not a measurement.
{"series": "Ions by the loss of X from Si(NCO)X3, in the gas", "what_changes": "the ligand X", "about": "These values are gathered from the members' own records, and the series may have further members that aren't given here. A pair of members is compared in the methods that have both. The methods disagree on it if two put it in opposite orders, each by more than any stated margin, and it's otherwise too close to tell if one is within that margin. Signs are counted likewise. A percentage is null where the mean size is within the margin. Agreement between methods doesn't show that they're right.", "quantities": [{"quantity": "the threshold at 0 K of dissociative attachment, with the electron on what is lost, in eV", "methods_and_checks": ["A threshold is the least energy that an electron has to bring for the parts at rest, with no barrier or resonance calculated, and a negative one means that the step gives out energy. Single points in PySCF, in a triple-zeta basis with diffuse functions (quadruple zeta for CCSD(T)), on ωB97X-D3(BJ) structures, with a shared spin–orbit shift and, unless the value is vertical, zero-point energy. A member may never have been made. Each ion has the lowest form that any start reached. Other isomers weren't searched for, and may lie lower. Thresholds of attachment aren't checked against measurements."], "members": [{"member": "e⁻ + SiH3(NCO) → SiH2(NCO) + H⁻ (X = H)", "ωB97M-V": 3.17, "PBE0-D3(BJ)": 3.11, "r²SCAN-D4": 3.02, "B2GP-PLYP-D3(BJ)": 3.32, "CCSD(T)": 3.2}, {"member": "e⁻ + SiMe3(NCO) → SiMe2(NCO) + CH3⁻ (X = Me)", "ωB97M-V": 4.0, "PBE0-D3(BJ)": 3.89, "r²SCAN-D4": 3.78, "B2GP-PLYP-D3(BJ)": 3.94, "CCSD(T)": 3.93}, {"member": "e⁻ + SiF3(NCO) → SiF2(NCO) + F⁻ (X = F)", "ωB97M-V": 3.69, "PBE0-D3(BJ)": 3.51, "r²SCAN-D4": 3.54, "B2GP-PLYP-D3(BJ)": 3.59, "CCSD(T)": 3.73}, {"member": "e⁻ + SiCl3(NCO) → SiCl2(NCO) + Cl⁻ (X = Cl)", "ωB97M-V": 1.25, "PBE0-D3(BJ)": 1.11, "r²SCAN-D4": 1.04, "B2GP-PLYP-D3(BJ)": 1.17, "CCSD(T)": 1.25}], "agreement": {"margin": 0.05, "all methods": {"on_each_member's_sign": {"agree": 4, "disagree": 0}, "on_each_pair's_order": {"agree": 6, "disagree": 0}}, "PBE0-D3(BJ) against ωB97M-V": {"on_each_member's_sign": {"agree": 4, "disagree": 0}, "on_each_pair's_order": {"agree": 6, "disagree": 0}, "mean_difference": -0.122, "mean_absolute_difference_as_percent_of_the_mean_size": 4.0, "mean_absolute_difference_in_changes_between_members_as_percent_of_their_mean_size": 4.4}, "r²SCAN-D4 against ωB97M-V": {"on_each_member's_sign": {"agree": 4, "disagree": 0}, "on_each_pair's_order": {"agree": 6, "disagree": 0}, "mean_difference": -0.182, "mean_absolute_difference_as_percent_of_the_mean_size": 6.0, "mean_absolute_difference_in_changes_between_members_as_percent_of_their_mean_size": 3.1}, "B2GP-PLYP-D3(BJ) against ωB97M-V": {"on_each_member's_sign": {"agree": 4, "disagree": 0}, "on_each_pair's_order": {"agree": 6, "disagree": 0}, "mean_difference": -0.0225, "mean_absolute_difference_as_percent_of_the_mean_size": 3.2, "mean_absolute_difference_in_changes_between_members_as_percent_of_their_mean_size": 8.8}, "CCSD(T) against ωB97M-V": {"on_each_member's_sign": {"agree": 4, "disagree": 0}, "on_each_pair's_order": {"agree": 6, "disagree": 0}, "mean_difference": 0.0, "mean_absolute_difference_as_percent_of_the_mean_size": 1.2, "mean_absolute_difference_in_changes_between_members_as_percent_of_their_mean_size": 4.1}}}, {"quantity": "the threshold at 0 K of dissociative ionisation, in eV", "methods_and_checks": ["A threshold is the least energy that an electron has to bring for the parts at rest, with no barrier or resonance calculated, and a negative one means that the step gives out energy. Single points in PySCF, in a triple-zeta basis with diffuse functions (quadruple zeta for CCSD(T)), on ωB97X-D3(BJ) structures, with a shared spin–orbit shift and, unless the value is vertical, zero-point energy. A member may never have been made. Each ion has the lowest form that any start reached. Other isomers weren't searched for, and may lie lower. The check that follows covers only the members that are marked as within it. On 16 measured thresholds of dissociative ionisation (of halomethanes, three hydrides and three carbonyls), ωB97M-V is off by a mean of 0.25 eV (2.1%), which passes the limit of 3% that was set beforehand, as do its trends."], "members": [{"member": "e⁻ + SiH3(NCO) → SiH2(NCO)⁺ + H + 2 e⁻ (X = H)", "ωB97M-V": 11.37, "PBE0-D3(BJ)": 11.38, "r²SCAN-D4": 11.44, "B2GP-PLYP-D3(BJ)": 11.35, "CCSD(T)": 11.49}, {"member": "e⁻ + SiMe3(NCO) → SiMe2(NCO)⁺ + CH3 + 2 e⁻ (X = Me)", "ωB97M-V": 10.42, "PBE0-D3(BJ)": 10.39, "r²SCAN-D4": 10.26, "B2GP-PLYP-D3(BJ)": 10.37, "CCSD(T)": 10.54}, {"member": "e⁻ + SiF3(NCO) → SiF2(NCO)⁺ + F + 2 e⁻ (X = F)", "ωB97M-V": 15.16, "PBE0-D3(BJ)": 15.1, "r²SCAN-D4": 15.24, "B2GP-PLYP-D3(BJ)": 15.18, "CCSD(T)": 15.32}, {"member": "e⁻ + SiCl3(NCO) → SiCl2(NCO)⁺ + Cl + 2 e⁻ (X = Cl)", "ωB97M-V": 12.34, "PBE0-D3(BJ)": 12.36, "r²SCAN-D4": 12.37, "B2GP-PLYP-D3(BJ)": 12.29, "CCSD(T)": 12.39}], "agreement": {"margin": 0.05, "all methods": {"on_each_member's_sign": {"agree": 4, "disagree": 0}, "on_each_pair's_order": {"agree": 6, "disagree": 0}}, "PBE0-D3(BJ) against ωB97M-V": {"on_each_member's_sign": {"agree": 4, "disagree": 0}, "on_each_pair's_order": {"agree": 6, "disagree": 0}, "mean_difference": -0.015, "mean_absolute_difference_as_percent_of_the_mean_size": 0.2, "mean_absolute_difference_in_changes_between_members_as_percent_of_their_mean_size": 1.8}, "r²SCAN-D4 against ωB97M-V": {"on_each_member's_sign": {"agree": 4, "disagree": 0}, "on_each_pair's_order": {"agree": 6, "disagree": 0}, "mean_difference": 0.005, "mean_absolute_difference_as_percent_of_the_mean_size": 0.7, "mean_absolute_difference_in_changes_between_members_as_percent_of_their_mean_size": 5.0}, "B2GP-PLYP-D3(BJ) against ωB97M-V": {"on_each_member's_sign": {"agree": 4, "disagree": 0}, "on_each_pair's_order": {"agree": 6, "disagree": 0}, "mean_difference": -0.025, "mean_absolute_difference_as_percent_of_the_mean_size": 0.3, "mean_absolute_difference_in_changes_between_members_as_percent_of_their_mean_size": 1.6}, "CCSD(T) against ωB97M-V": {"on_each_member's_sign": {"agree": 4, "disagree": 0}, "on_each_pair's_order": {"agree": 6, "disagree": 0}, "mean_difference": 0.113, "mean_absolute_difference_as_percent_of_the_mean_size": 0.9, "mean_absolute_difference_in_changes_between_members_as_percent_of_their_mean_size": 2.2}}}, {"quantity": "the threshold at 0 K of dissociative attachment, with the electron on what remains, in eV", "methods_and_checks": ["A threshold is the least energy that an electron has to bring for the parts at rest, with no barrier or resonance calculated, and a negative one means that the step gives out energy. Single points in PySCF, in a triple-zeta basis with diffuse functions (quadruple zeta for CCSD(T)), on ωB97X-D3(BJ) structures, with a shared spin–orbit shift and, unless the value is vertical, zero-point energy. A member may never have been made. Each ion has the lowest form that any start reached. Other isomers weren't searched for, and may lie lower. Thresholds of attachment aren't checked against measurements."], "members": [{"member": "e⁻ + SiH3(NCO) → SiH2(NCO)⁻ + H (X = H)", "ωB97M-V": 1.98, "PBE0-D3(BJ)": 1.92, "r²SCAN-D4": 2.0, "B2GP-PLYP-D3(BJ)": 2.05, "CCSD(T)": 2.0}, {"member": "e⁻ + SiMe3(NCO) → SiMe2(NCO)⁻ + CH3 (X = Me)", "ωB97M-V": 2.46, "PBE0-D3(BJ)": 2.45, "r²SCAN-D4": 2.34, "B2GP-PLYP-D3(BJ)": 2.44, "CCSD(T)": 2.39}, {"member": "e⁻ + SiF3(NCO) → SiF2(NCO)⁻ + F (X = F)", "ωB97M-V": 4.33, "PBE0-D3(BJ)": 4.28, "r²SCAN-D4": 4.5, "B2GP-PLYP-D3(BJ)": 4.44, "CCSD(T)": 4.46}, {"member": "e⁻ + SiCl3(NCO) → SiCl2(NCO)⁻ + Cl (X = Cl)", "ωB97M-V": 1.83, "PBE0-D3(BJ)": 1.86, "r²SCAN-D4": 1.95, "B2GP-PLYP-D3(BJ)": 1.84, "CCSD(T)": 1.84}], "agreement": {"margin": 0.05, "all methods": {"on_each_member's_sign": {"agree": 4, "disagree": 0}, "on_each_pair's_order": {"agree": 5, "disagree": 0, "too_close_to_tell": 1}}, "PBE0-D3(BJ) against ωB97M-V": {"on_each_member's_sign": {"agree": 4, "disagree": 0}, "on_each_pair's_order": {"agree": 6, "disagree": 0}, "mean_difference": -0.0225, "mean_absolute_difference_as_percent_of_the_mean_size": 1.4, "mean_absolute_difference_in_changes_between_members_as_percent_of_their_mean_size": 3.9}, "r²SCAN-D4 against ωB97M-V": {"on_each_member's_sign": {"agree": 4, "disagree": 0}, "on_each_pair's_order": {"agree": 5, "disagree": 0, "too_close_to_tell": 1}, "mean_difference": 0.0475, "mean_absolute_difference_as_percent_of_the_mean_size": 4.1, "mean_absolute_difference_in_changes_between_members_as_percent_of_their_mean_size": 12.2}, "B2GP-PLYP-D3(BJ) against ωB97M-V": {"on_each_member's_sign": {"agree": 4, "disagree": 0}, "on_each_pair's_order": {"agree": 6, "disagree": 0}, "mean_difference": 0.0425, "mean_absolute_difference_as_percent_of_the_mean_size": 2.0, "mean_absolute_difference_in_changes_between_members_as_percent_of_their_mean_size": 5.6}, "CCSD(T) against ωB97M-V": {"on_each_member's_sign": {"agree": 4, "disagree": 0}, "on_each_pair's_order": {"agree": 6, "disagree": 0}, "mean_difference": 0.0225, "mean_absolute_difference_as_percent_of_the_mean_size": 2.2, "mean_absolute_difference_in_changes_between_members_as_percent_of_their_mean_size": 7.6}}}]}